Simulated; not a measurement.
{"formula": "Sc2AgAu", "space_group": "P4/mmm", "property": "Mössbauer parameters", "of": {"nucleus": "197Au"}, "method": {"name": "r²SCAN", "program": "dft", "known_error": "Those of linear gold(I) were 11 to 38% too small, and those of square-planar gold(III) up to 1.9 mm/s off, most of all where the measured one is near zero."}, "notes": ["Spin–orbit coupling is left out, which can move the gradients at and beside Au. In our tests it moved some heavy elements' by next to nothing, and Bi's in Bi₂Se₃ by over half.", "The line was fitted to shifts from −1.47 to +2.45 mm/s, so one outside that range may be further off."], "caution": "The crystal's structure or ground state is in some doubt; see the notes after the results.", "structure": {"cell": {"a": 3.402, "c": 6.787}, "sites": [["Sc", "2g", 0, 0, 0.2546], ["Ag", "1c", 0.5, 0.5, 0], ["Au", "1d", 0.5, 0.5, 0.5]], "relaxed_in": "r²SCAN", "starting_structure": "a calculated one from the Open Quantum Materials Database"}, "values": {"sites": {"Au": {"isomer_shift_mm_per_s": null, "quadrupole_splitting_mm_per_s": -0.59, "Vzz_1e21_V_per_m2": -5.6, "asymmetry": 0, "Vzz_axis": "along c"}}}, "ground_state": {"method": "r²SCAN", "program": "dft", "energy_above_hull_meV_per_atom": 23, "magnetic_order": "none"}, "notes_on_the_results": {"notes": ["The parameters are for atoms at rest. Velocities are for the γ ray of 77.3 keV. The splitting has the sign of eQVzz, for the ground level's tabulated quadrupole moment Q of +547 mb (Stone, IAEA, INDC(NDS)-0833, 2021).", "At Au the isomer shift comes out as +5.93 mm/s.", "By Löwdin's projections in the DFT code, Au's d orbitals hold 9.59 electrons, and dxy + dx²−y² − (dxz + dyz)/2 − dz² is +0.01, with z along the axis of Vzz. These counts move charge from anions to cations, so they compare only between sites with like neighbours, and to about 0.03 electron. A positive imbalance makes Vzz more positive, but uneven p orbitals, which aren't counted, often outweigh it.", "The isomer shift is against a source in Pt, from the density at the nucleus by a straight line that is fitted to the measured shifts of 12 sites. It misses those by nearly a fifth of their range, so the shift isn't given as a value.", "The remaining notes are on the crystal's structure and ground state.", "Another structure of this formula, one from the Materials Project in space group Fm-3m, lies 8 meV per atom below the crystal."]}, "run_times": {"this_property": ["r²SCAN single point with electric field gradients (4 atoms, 12,672 k-points): 2.3 min on 4 vCPUs (Intel Xeon).", "r²SCAN single point with electric field gradients on a coarser k-mesh as a check (4 atoms, 5,054 k-points): 40 s on 4 vCPUs (Intel Xeon).", "r²SCAN single point (4 atoms, 2,700 k-points): 18 s on 4 vCPUs (AMD EPYC).", "Together these used 13 vCPU-minutes."]}}